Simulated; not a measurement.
{"formula": "La2In5Bi5", "space_group": "C2/m", "property": "optical response and colour of a metal", "method": {"name": "r²SCAN+rVV10", "program": "dft", "known_error": "In our tests on 21 metals, its reflectance near 633 nm missed the measured one by 4 percentage points in the median, but by 19 to 28 in copper, TiN and AuAl₂, and in an earlier test by 38 in VN."}, "notes": ["The spectrum is that of independent particles, without local fields or spin–orbit coupling. The free electrons' damping isn't calculated, but taken as 0.1 eV. The transitions between bands are smeared by 0.1 eV, and their lifetimes, which would smooth peaks and dips, are left out.", "A reflectance is a flat surface's at normal incidence, and the colour is that of its mirror reflection in daylight. They and ε are means over polarisations. The film is free-standing and has that mean ε, and the sunlight is AM1.5G. The sphere is far smaller than the wavelength, and a value for a range is a mean over photon energy.", "r²SCAN+rVV10 misplaces the f levels of La, so the transitions from or to them are unreliable.", "The lowest plasmon is taken as the first energy at which ε₁ rises through zero with an ε₂ under 2, or under 5 if that zero is sharp. The strongest peak of energy loss can lie far higher. Over 8 eV ε₁ often grazes zero, so the plasmon can be many eV wide, and another zero could have counted. Its energy hasn't been tested against measurement."], "values": {"unscreened_plasma_energy_of_free_electrons_eV": 3.51, "least_unscreened_plasma_energy_over_polarisations_eV": 2.16, "polarisation_of_plasmon_and_onset": "in the direction in which the crystal conducts best", "lowest_plasmon_eV": 11.14, "interband_onset_eV": null, "reflectance_percent": {"450 nm": 64, "550 nm": 65, "633 nm": 66, "650 nm": 66}, "permittivity_at_633_nm": {"ε1": -7.8, "ε2": 26}, "interband_ε2": {"0.5 eV": 115, "0.75 eV": 80, "1 eV": 52, "1.25 eV": 38, "1.5 eV": 31, "2 eV": 25, "3 eV": 15, "5 eV": 5.6}, "plasmonic_quality_−ε1/ε2_at_633_nm": 0.3, "colour_CIELAB": {"L*": 84, "a*": 0, "b*": 1, "C*": 1}, "sunlight_absorbed_by_an_opaque_piece_percent": 32, "daylight_through_a_10_nm_film_percent": 18, "width_of_hyperbolic_range_eV": 0.0, "absorption_of_a_small_sphere_in_water_um2_per_um3": {"400 to 700 nm": 13, "700 to 1350 nm": 3.3}, "mean_interband_ε2_from_800_to_2500_nm": 59}, "structure": {"cell": {"a": 17.535, "b": 4.844, "c": 10.585, "beta": 125.76}, "sites": [["La", "4i", 0.1458, 0, 0.5348], ["In", "2a", 0, 0, 0], ["In", "4i", 0.0806, 0, 0.8036], ["In", "4i", 0.2028, 0, 0.2467], ["Bi", "2d", 0, 0.5, 0.5], ["Bi", "4i", 0.2905, 0, 0.9379], ["Bi", "4i", 0.4109, 0, 0.7309]], "relaxed_in": "r²SCAN+rVV10", "starting_structure": "a calculated one from the Alexandria database"}, "ground_state": {"method": "r²SCAN+rVV10", "program": "dft", "energy_above_hull_meV_per_atom": 97, "magnetic_order": "none"}, "notes_on_the_results": {"notes": ["The free electrons' plasma energy is 3.51 eV (4.3 at 23° from a, 3.7 along b and 2.2 at 58° from c). The plasmon is given for light polarised in the direction in which the crystal conducts best. With the transitions between bands, the lowest plasmon lies at 11.14 eV, where that polarisation's ε₁ rises through zero and ε₂, with the free electrons' part, is 0.54.", "For light polarised in the direction in which the crystal conducts best, the ε₂ of the transitions between bands is already over 1 at 0.3 eV, the lowest energy that is looked at, so no onset is given. A clear window, in which it stays under 1 just above the plasmon, is looked for only where the plasmon lies under 5 eV.", "At 633 nm, by axis, ε is −14 + 20i at 18° from c, −12 + 25i along b and 2.4 + 33i at 54° from a. Depending on the polarisation, the reflectance runs from 61 to 69%, a contrast of 9 points by the unrounded values.", "The absorption of a small sphere of it in water has no strong, clear peak between 0.5 and 5 eV, but rises to 83 μm² per μm³ by 5 eV. The sphere's plasmon needs ε₁ near −3.5 and a small ε₂.", "From 0.3 eV, the lowest energy that is looked at, to 2.09 eV, ε₁ is negative for one polarisation and positive for another. But to count as hyperbolic it has to be larger in size than ε₂ in both, and no such range is 0.05 eV wide. Within that stretch it comes nearest at 1.36 eV, where ε is −29 + 32i at 25° from c and 14 + 31i at 61° from a."]}, "run_times": {"this_property": ["r²SCAN+rVV10 single point with independent-particle optics (12 atoms, 160 k-points, 80-point k-mesh for the optics, 205 bands, k·p interpolation between the k-points): 46 s on 16 vCPUs (AMD EPYC)."]}}